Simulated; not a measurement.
{"formula": "Li2TaNbS4", "space_group": "P-6m2", "property": "spin–orbit splittings at the band edges", "method": {"name": "r²SCAN with spin–orbit coupling", "program": "dft", "known_error": "In our tests on 11 semiconductors with no atom heavier than tellurium, r²SCAN's split-off energies were typically 5% under the measured ones (in Carrier and Wei, arXiv:cond-mat/0403409), while its gaps are usually too narrow, and its spin splittings have had only one test against measurement (Sakano et al., arXiv:1205.3005)."}, "notes": ["The bands, and so the gap, were made self-consistent with spin–orbit coupling, with no atom moved.", "Coordinates of k are in the reciprocal axes of the conventional cell."], "values": {"r²SCAN_gap_without_the_coupling_eV": 0.79, "r²SCAN_gap_with_the_coupling_eV": 0.78, "valence_top_at": "Γ", "conduction_bottom_at": "near k = (0.17, 0.17, 0)", "valence_spin_splitting_meV": 0, "valence_spin_splitting_coefficient_α_eV_Å": "under 0.05", "conduction_spin_splitting_meV": 14}, "structure": {"cell": {"a": 3.359, "c": 12.9}, "sites": [["Li", "2g", 0, 0, 0.2498], ["Ta", "1a", 0, 0, 0], ["Nb", "1b", 0, 0, 0.5], ["S", "2h", "1/3", "2/3", 0.1216], ["S", "2i", "2/3", "1/3", 0.3778]], "relaxed_in": "r²SCAN", "starting_structure": "a calculated one from the Open Quantum Materials Database"}, "ground_state": {"method": "r²SCAN", "program": "dft", "energy_above_hull_meV_per_atom": 0, "magnetic_order": "none"}, "notes_on_the_results": {"notes": ["Without the coupling, neither edge is a threefold level that lies clear of the other bands, so no split-off energy is given.", "Spins at the valence edge: the band's two branches lie within 1 meV of each other. Near Γ they have no splitting that is linear in k, or one with a coefficient under 0.05 eV Å.", "Spins at the conduction edge: the band's two branches lie 14 meV apart, with their spins along [0 0 1]. The edge is a valley away from the k-points at which time reversal makes them meet, so it has no linear coefficient.", "The remaining notes are on the crystal's structure and ground state.", "At its size, the gap in r²SCAN is typically 20 to 40% too narrow, by our tests, and can be under half the real one."]}, "run_times": {"this_property": ["r²SCAN+SOC single point with band energies (8 atoms, 192 k-points, with a search for the band edges over many further k-points): 11 s on 16 vCPUs (AMD EPYC)."]}}